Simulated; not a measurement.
{"formula": "HfFe4Al8", "space_group": "I4/mmm", "property": "surface energy and work function", "of": {"face": "(1 1 0)", "terminations": ["2 Fe, with 2 Al at 0.98 Å beneath it as cut", "2 Al, with 2 Al at 0.75 Å and HfFe2 at 2.05 Å beneath it as cut"]}, "method": {"name": "r²SCAN on a slab", "program": "dft", "known_error": "In our r²SCAN tests on four faces of Fe and Ni, work functions were 0.25 to 1.0 eV too low, and Fe's mean surface energy matched measurement; other magnets' are untested."}, "notes": ["The slab was started in the crystal's magnetic order, and no other was tried at the face.", "The surface stress is rough: in our test on one face of a metal, it went from 0.8 to 1.9 N/m with the mesh and the thickness.", "The moments are sizes, for each element's outermost atoms, however deep those lie. Each is within a sphere whose radius is about 0.4 of its atom's shortest bond, so a change in that bond at the face changes the value by that alone.", "The cut breaks 33.4 Al–Al (2.77 to 3.15 Å), 26.7 Fe–Al (2.49 to 2.59 Å) and 6.7 Hf–Fe (3.27 Å) bonds per nm², for the two new faces together.", "The slab's two sides differ, so its energy and stress are their means, and any pair of numbers is in the order of the terminations.", "The slab is bare and stoichiometric. A learned potential (PET-OMat) chose its cut and starting positions, from which r²SCAN relaxed it, with its middle held. A reconstruction may have been missed, and no other thickness was tried.", "The values leave out spin–orbit coupling.", "The remaining notes are on the crystal's structure and ground state.", "r²SCAN can give a metal moments that are too large, or that the real one lacks, and can choose the wrong order."], "structure": {"cell": {"a": 8.576, "c": 4.941}, "sites": [["Hf", "2a", 0, 0, 0], ["Fe", "8f", 0.25, 0.25, 0.25], ["Al", "8i", 0.3382, 0, 0], ["Al", "8j", 0.2847, 0.5, 0]], "relaxed_in": "r²SCAN", "starting_structure": "a calculated one from the Materials Project", "slab": {"atoms": 26, "thickness_A": 12.1, "surface_cell": {"a": 4.94, "b": 6.55, "gamma": 67.8}}}, "values": {"mean_surface_energy_J_per_m2": 2.11, "work_function_eV": [4.12, 4.49], "mean_tensile_surface_stress_averaged_over_directions_N_per_m": 1.1, "outer_atoms_move_out_from_slab_middle_A": [{"Fe": -0.14}, {"Al": -0.01}], "moment_within_spheres_of_topmost_atoms_μB": [{"Fe": 2.73}, {"Fe": 1.86}], "their_moment_within_spheres_in_the_crystal_μB": [{"Fe": 1.84}, {"Fe": 1.84}]}, "ground_state": {"method": "r²SCAN", "program": "dft", "energy_above_hull_meV_per_atom": 0, "magnetic_order": "ferromagnetic"}, "notes_on_the_results": {"notes": ["Another cut of this face gives 2.11 J/m²."]}, "run_times": {"this_property": ["The learned potential PET-OMat, first guess at the structure, which DFT may not use (13 atoms): 9 s on 4 vCPUs (Intel Xeon).", "The learned potential PET-OMat, screening and relaxations of candidate slabs, 3 runs (at most 96 atoms): from 72 s (1 face) to 4.7 min (12 faces) on 16 vCPUs (AMD EPYC), summing to 7.2 min.", "r²SCAN relaxation in a fixed cell (39 atoms, 40 k-points, spin-polarised, cell with vacuum, 5 steps): 6 s on one H100 GPU.", "r²SCAN relaxation in a fixed cell, 4 runs (spin-polarised, cell with vacuum): from 55 s (26 atoms, 64 k-points, 5 steps) to 2.1 min (52 atoms, 24 k-points, 5 steps) on 16 vCPUs (AMD EPYC), summing to 7.0 min.", "r²SCAN single point, 6 runs (spin-polarised): from 65 s (26 atoms, 605 k-points) to 2.4 min (39 atoms, 81 k-points, cell with vacuum) on 16 vCPUs, summing to 11 min.", "r²SCAN single point, 3 runs (spin-polarised): from 73 s (13 atoms, 11×11×11 k-mesh) to 2.4 min (26 atoms, 121 k-points, cell with vacuum) on 4 vCPUs, summing to 5.0 min.", "Together these used 7.0 vCPU-hours and 6 s of an H100.", "These runs were for 5 cuts of its faces together."]}}